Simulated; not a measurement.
{"formula": "SrRuIrB2", "space_group": "I-4m2", "property": "Mössbauer parameters", "of": {"nucleus": "193Ir"}, "method": {"name": "r²SCAN", "program": "dft", "known_error": "These runs use's own PAW data, which differ from the ground state's."}, "notes": ["Spin–orbit coupling is left out, which can move the gradients at and beside Ir. In our tests it moved some heavy elements' by next to nothing, and Bi's in Bi₂Se₃ by over half."], "structure": {"cell": {"a": 3.995, "c": 10.458}, "sites": [["Sr", "2a", 0, 0, 0], ["Ru", "2c", 0, 0.5, 0.25], ["Ir", "2d", 0, 0.5, 0.75], ["B", "4e", 0, 0, 0.3107]], "relaxed_in": "r²SCAN", "starting_structure": "a calculated one from the Alexandria database"}, "values": {"sites": {"Ir": {"isomer_shift_mm_per_s": 0.61, "quadrupole_splitting_mm_per_s": 6.35, "Vzz_1e21_V_per_m2": 41.2, "asymmetry": 0, "Vzz_axis": "along c"}}}, "ground_state": {"method": "r²SCAN", "program": "dft", "energy_above_hull_meV_per_atom": 18, "magnetic_order": "none"}, "notes_on_the_results": {"notes": ["The parameters are for atoms at rest. Velocities are for the γ ray of 73 keV. The splitting has the sign of eQVzz, for the ground level's tabulated quadrupole moment Q of +751 mb (Stone, IAEA, INDC(NDS)-0833, 2021).", "By Löwdin's projections in the DFT code, Ir's d orbitals hold 7.84 electrons, and dxy + dx²−y² − (dxz + dyz)/2 − dz² is −0.41, with z along the axis of Vzz. These counts move charge from anions to cations, so they compare only between sites with like neighbours, and to about 0.03 electron. A positive imbalance makes Vzz more positive, but uneven p orbitals, which aren't counted, often outweigh it.", "The isomer shift is against Ir metal, from the density at the nucleus by a straight line that is fitted to the measured shifts of 7 sites. So few sites make the known error itself unsure, and five of them are complex ions, which we calculated in salts of our own choice."]}, "run_times": {"this_property": ["r²SCAN single point with electric field gradients (5 atoms, 5,400 k-points): 55 s on 4 vCPUs (Intel Xeon).", "r²SCAN single point with electric field gradients on a coarser k-mesh as a check (5 atoms, 2,304 k-points): 23 s on 4 vCPUs (Intel Xeon).", "r²SCAN single point (5 atoms, 1,125 k-points): 13 s on 4 vCPUs (AMD EPYC).", "Together these used 6.1 vCPU-minutes."]}}